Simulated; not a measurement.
{"formula": "Fr4FeSbCl12", "space_group": "P4/mmm", "property": "Mössbauer parameters", "of": {"nucleus": "121Sb"}, "method": {"name": "r²SCAN+rVV10", "program": "dft", "known_error": "In our tests its isomer shifts missed 16 measured ones by 0.5 mm/s on average, and its quadrupole couplings missed 83 measured ones of various elements, three of them Sb's, by 10% in the median."}, "notes": ["The parameters are for atoms at rest. Velocities are for the γ ray of 37.13 keV. They are calculated without the U, on the structure and in the magnetic order that r²SCAN+U+rVV10 gave. The coupling is eQVzz, for the ground level's tabulated quadrupole moment Q of −543 mb (Stone, IAEA, INDC(NDS)-0833, 2021).", "The hyperfine field rests on the calculated magnetic order, leaves out its orbital and dipolar parts, and isn't given as a value. At Sb in Pd₂MnSb it was 15% too large (Phys. Rev. C 13, OSTI 7362589).", "The isomer shift is against InSb, from the density at the nucleus by a straight line that is fitted to the measured shifts of 16 sites. In our tests that line put InSb itself at +0.47 mm/s, and not at zero. How well it ranks similar crystals hasn't been tested.", "Spin–orbit coupling is left out, which can move the gradients at and beside Sb. In our tests it moved some heavy elements' by next to nothing, and Bi's in Bi₂Se₃ by over half.", "The gradients are those of the magnetic state, whose order, uneven filling of the orbitals or slight distortion can give a site a gradient or an asymmetry that the structure's symmetry forbids.", "The remaining notes are on the crystal's structure and ground state.", "Nearly all the compounds of Fr from which the hull is built are copies of like elements' compounds, so a missing competing phase is likelier than usual.", "In our tests on five chlorides and bromides, the gap in r²SCAN with a U was up to 1.5 eV too narrow.", "r²SCAN+U+rVV10 can choose the wrong magnetic order, or give one to a crystal that really has none."], "values": {"sites": {"Sb": {"isomer_shift_mm_per_s": 4.55, "quadrupole_coupling_mm_per_s": 0.22, "Vzz_1e21_V_per_m2": -0.5, "asymmetry": 0, "Vzz_axis": "along c (towards a neighbouring Cl)", "contact_hyperfine_field_T": null}}}, "structure": {"cell": {"a": 7.353, "c": 10.319}, "sites": [["Fr", "4i", 0, 0.5, 0.2294], ["Fe", "1a", 0, 0, 0], ["Sb", "1d", 0.5, 0.5, 0.5], ["Cl", "2g", 0, 0, 0.2352], ["Cl", "2h", 0.5, 0.5, 0.2679], ["Cl", "4j", 0.2321, 0.2321, 0], ["Cl", "4k", 0.2693, 0.2693, 0.5]], "relaxed_in": "r²SCAN+U+rVV10 (U = 2.5 eV on Fe)", "starting_structure": "a guess, made by putting other elements into another crystal's structure, with its cell estimated from like compounds, by learned potentials and a fit to DFT's volumes"}, "ground_state": {"method": "r²SCAN+U+rVV10", "program": "dft", "energy_above_hull_meV_per_atom": 0, "magnetic_order": "antiferromagnetic"}, "notes_on_the_results": {"notes": ["At Sb the calculation gives a contact hyperfine field of zero.", "By Löwdin's projections, Sb's valence shell holds 1.28 s and 2.19 p electrons, of which the p orbital along the axis of Vzz holds 0.73 electrons, and the two across it 0.73 each on average. These counts move charge from anions to cations, so they compare only between sites with like neighbours, and to about 0.03 electron. In our tests an imbalance of under 0.2 electron followed the gradient poorly. In a few test crystals an s electron was worth about −19 mm/s of shift, and a p electron +1."]}, "run_times": {"this_property": ["r²SCAN+rVV10 single point, 3 runs (36 atoms, spin-polarised): from 41 s to 1.7 min (both of those: 36 k-points) on 16 vCPUs, summing to 3.4 min.", "r²SCAN+rVV10 single point with electric field gradients (36 atoms, 36 k-points, spin-polarised): 32 s on 16 vCPUs (AMD EPYC).", "Together these used 63 vCPU-minutes."]}}